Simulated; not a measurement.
{"material": "amorphous Ti₅₄Bi₄₆ oxide", "nominal_atomic_percent": {"Bi": 16.61, "O": 63.9, "Ti": 19.49}, "how_its_cells_were_made": "The learned potential PET-MAD-S 1.6 cooled 6 melts of about 97 atoms (starting temperature 3300 to 4100 K) at 72 to 89 K/ps, with its pressure corrected to DFT's, to 45% of their starting temperature, and then to 300 K in a few ps. VASP, in r²SCAN+rVV10 without spin, then relaxed each glass's atoms and volume at 0 K. Springs kept the hot anions from pairing. So fast a quench leaves more disorder than a real glass has, and the composition may really crystallise or unmix.", "cell": "Number 5 of 6. One cell's values scatter about the glass's.", "atoms_in_the_cell": {"Bi": 16, "O": 62, "Ti": 19}, "structure": {"method": "A learned potential's quench, last relaxed in r²SCAN+rVV10 by our DFT code.", "cubic_cell_side_angstrom": 11.235, "positions_angstrom": {"Bi": [[5.6, 4.13, 1.08], [7.5, 8.45, 7.55], [2.41, 5.73, 8.21], [7.65, 1.29, 1.24], [1.93, 7.26, 4.57], [3.79, 4.51, 5.2], [2.26, 9.86, 2.0], [10.82, 9.09, 8.12], [2.58, 2.49, 2.42], [6.51, 3.62, 8.72], [5.41, 10.41, 3.97], [1.07, 2.12, 7.75], [5.96, 8.0, 0.43], [10.03, 5.56, 7.96], [9.46, 0.72, 6.26], [4.65, 0.57, 7.22]], "O": [[5.63, 6.02, 4.61], [4.89, 4.03, 10.08], [3.46, 10.1, 0.14], [9.71, 8.14, 4.84], [8.12, 5.52, 3.7], [9.98, 10.14, 9.79], [3.73, 8.41, 3.86], [1.87, 3.6, 4.2], [6.11, 8.31, 2.59], [7.77, 5.25, 9.06], [10.77, 6.56, 3.07], [6.49, 10.69, 7.7], [7.33, 3.27, 5.17], [0.62, 6.69, 8.39], [2.35, 1.17, 6.14], [0.7, 3.06, 1.55], [11.16, 5.84, 5.7], [3.0, 1.36, 11.05], [6.87, 0.67, 3.21], [9.87, 1.8, 8.38], [7.06, 8.91, 9.6], [0.85, 5.58, 0.7], [9.5, 4.67, 1.25], [2.97, 6.54, 6.25], [1.9, 7.54, 1.73], [4.54, 6.57, 1.48], [10.13, 4.98, 10.1], [7.99, 0.76, 9.97], [0.64, 0.74, 9.91], [9.82, 0.01, 0.88], [3.77, 10.19, 6.08], [3.32, 2.55, 8.53], [10.22, 4.25, 4.11], [3.23, 4.09, 0.88], [3.25, 5.81, 3.58], [4.79, 3.29, 3.57], [7.23, 3.2, 2.51], [2.39, 10.61, 8.35], [10.13, 7.82, 0.26], [7.25, 6.33, 0.46], [10.21, 2.34, 11.16], [10.94, 2.43, 5.93], [3.06, 6.54, 10.44], [11.05, 9.14, 2.26], [8.43, 6.01, 6.16], [0.1, 11.15, 6.96], [9.54, 2.12, 2.67], [1.43, 3.71, 10.01], [1.05, 9.77, 11.17], [9.05, 9.85, 7.17], [6.36, 10.57, 0.46], [5.94, 4.76, 6.95], [1.1, 0.6, 2.29], [9.3, 7.52, 8.34], [1.48, 4.15, 6.9], [1.14, 9.63, 4.95], [4.19, 11.14, 2.43], [5.39, 1.1, 5.23], [9.87, 10.98, 4.34], [5.07, 0.34, 9.76], [7.42, 3.58, 11.04], [5.41, 1.94, 0.91]], "Ti": [[4.86, 7.1, 3.28], [6.72, 10.77, 9.59], [3.22, 3.04, 10.21], [0.07, 7.1, 1.51], [8.92, 4.02, 2.82], [2.76, 6.05, 0.79], [10.51, 9.61, 0.3], [7.02, 5.1, 5.47], [4.74, 0.26, 0.42], [0.05, 4.02, 11.21], [0.4, 3.96, 5.26], [8.36, 5.13, 10.9], [9.68, 6.28, 4.6], [10.84, 1.49, 1.64], [2.15, 11.02, 10.12], [9.92, 0.95, 9.91], [1.98, 10.69, 6.35], [6.27, 2.3, 4.05], [10.68, 9.48, 4.08]]}}, "density": {"method": "The volume that VASP's r²SCAN+rVV10 gave after the learned potential's quench.", "known_error": "It was 4% from the measured density (root mean square) in 45 oxide glasses and dense films.", "g_per_cm3": 6.14}, "thermal_conductivity": {"method": "Calculated by the harmonic theory of Allen and Feldman, in r²SCAN+rVV10 without spin, by our plane-wave PAW DFT code. That relaxed the cell's atoms again at its volume, to 0.003 eV/Å, and found its force constants by perturbation theory, at 500 eV and Γ. They were interpolated to 4×4×4 wavevectors, with the long-ranged forces of the Born charges. A mode's diffusivity sums its couplings to the others by the heat flux, and we gave that sum's delta function a Gaussian's standard deviation of 1.1 meV, which is four spacings of the lower half of the modes. The modes have Bose–Einstein statistics, and the structure is frozen at every temperature. Anharmonicity, the long free paths of sound waves, any electrons' heat and a film's interfaces are left out.", "known_error": "It usually reads low, and it failed its check on films. For about 55 bulk oxide glasses at room temperature, it gave a median 0.8 of the measured value, and 0.65 to 1.1 for eight in ten. About a quarter of those were measured as diffusivities, which we multiplied by our own heat capacities. For 19 oxide and nitride films the median was 0.8 too, but that range was 0.5 to 1.6, and it predicted the changes between one laboratory's films no better than assuming none. In–Zn and In–Ga–Zn oxides read 0.45 to 0.75, and no oxide of Hf or Zr could be checked. Other temperatures are nearly unchecked, and the cold values can be much lower still, as Si₃N₄'s was at 100 K.", "at_300_k_w_per_m_k": 0.625, "along_x_y_and_z_at_300_k_w_per_m_k": [0.647, 0.645, 0.585], "by_temperature_w_per_m_k": {"100 K": 0.287, "150 K": 0.411, "200 K": 0.506, "250 K": 0.575, "300 K": 0.625, "400 K": 0.689, "500 K": 0.724, "600 K": 0.746}}, "dielectric_response": {"method": "Perturbation theory in r²SCAN+rVV10 by our DFT code, on a shifted 2×2×2 mesh, with the ions' part from the harmonic modes at Γ. One soft mode can dominate that part in a cell.", "known_error": "These weren't themselves checked against measurements. In 356 oxide cells both constants were a median 2% above those of a method in VASP, whose static constant erred by about 25% against measured oxides. That one was 1.6 to 1.8 times too high for five of nine films with much La or Zr, and only 0.4 to 0.6 of the four highest measured constants, those of Nb₂O₅, SrTa₂O₆, LaLuO₃ and a bismuth borate.", "electronic_dielectric_constant": 5.04, "static_dielectric_constant": 25.5, "mean_born_charges_e": {"Bi": 4.34, "O": -2.6, "Ti": 4.83}}, "run_times": ["r²SCAN+rVV10 relaxation, perturbation theory with a field and Allen–Feldman sums in our DFT code (97 atoms): 738 s on 16 vCPUs (AMD EPYC)."]}